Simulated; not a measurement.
{"formula": "InBi", "space_group": "P4/nmm", "property": "dilute substitutional solute", "of": {"solute": "Te"}, "method": {"name": "r²SCAN+rVV10 supercell, relaxed in a fixed cell and corrected for its strain", "program": "dft", "known_error": "In pure non-magnetic metals, plain r²SCAN missed 22 measured heats of solution by 0.13 eV on average and up to 0.5, 32 changes of volume by 0.6 Å³ and up to 3.8, with transition metals' the worst, and 18 bindings with a vacancy by 0.07 eV and up to 0.2, and all three heats at saturation were 0.3 to 0.7 eV too high; no compound was checked."}, "notes": ["One atom of Te took the place of one of Bi or In in a supercell of 48 atoms that repeats every 9.7 Å, and the atoms were relaxed in the fixed cell. Each of two unlike sites was calculated.", "The values leave out spin–orbit coupling.", "The remaining notes are on the crystal's structure and ground state.", "A real form can lie above another if it is made at high pressure or temperature. DFT can also misrank two forms, as r²SCAN puts rutile above anatase, and hcp Co above bcc."], "caution": "The crystal's structure or ground state is in some doubt; see the notes after the results.", "structure": {"origin_choice": 2, "cell": {"a": 4.863, "c": 5.157}, "sites": [["In", "2a", 0.75, 0.25, 0], ["Bi", "2c", 0.25, 0.25, 0.3667]], "relaxed_in": "r²SCAN+rVV10", "starting_structure": "a measured one from the Crystallography Open Database"}, "values": {"replaces": "Bi", "heat_of_solution_from_its_element_eV": -0.68, "chemical_potential_of_the_replaced_atom_for_that_heat_from_its_element_eV": -0.05, "heat_of_solution_at_saturation_eV": 0.2, "change_of_volume_Å3_per_solute_atom": 5.5}, "ground_state": {"method": "r²SCAN+rVV10", "program": "dft", "energy_above_hull_meV_per_atom": 12, "magnetic_order": "none"}, "notes_on_the_results": {"notes": ["Its heat of solution on Bi is −0.68 eV, counted from trigonal Te (space group P3_121), so dissolving it gives off heat. That is for the growth of the host that favours the solute most, with a chemical potential, counted from the element at 0 K, of −0.05 eV for Bi, in equilibrium with elemental In. The heat would be 0.52 eV on In, in the growth that favours each. So those differences needn't be site preferences. The Te prefers the site of Bi to that of In by 1.25 eV where the host is grown poorest in Bi, and the site of Bi to that of In by 1.14 eV where it is poorest in In. At saturation the heat on Bi is 0.20 eV, with chemical potentials, counted from the elements at 0 K, of −0.87 eV for Te and −0.05 eV for Bi, in equilibrium with solid InTe (structure by analogy). That heat depends on how stable solid InTe really is, for which only a predicted structure was used. The higher the heat at saturation, the less dissolves.", "With the Te on Bi, relaxing moves the nearest atoms: 4 In by 0.13 Å outwards. The Te ends 0.32 Å off the site, and as nearest neighbours has 4 In at 3.03 Å. By the cell's stress and the host's bulk modulus, each atom of Te would swell the crystal by 5.5 Å³, or 18% of a mean atom's volume. This state has no moments, and no run started with one on the solute.", "On In the Te would change the volume by +10.1 Å³, and has 4 Bi at 3.12 Å and 4 In at 3.56 Å.", "No site between the atoms was calculated. Each cell was relaxed again after the Te had been pushed 0.3 Å off its place, so that no symmetry could hold it. That gained no more than 0.02 eV. A lower form may still have been missed. Zero-point motion and the entropy of vibrations are left out.", "The remaining notes are on the crystal's structure and ground state.", "Its cell's c ends 8% longer than in the measured structure from which it began, which is beyond the usual error.", "The crystal lies 12 meV per atom above another structure of this formula, one from the Materials Project in space group F-43m.", "Spin–orbit coupling takes the ground state's density of states at the Fermi level from 0.23 to 0.16 per eV per atom."]}, "run_times": {"this_property": ["Choice of a supercell: 4 s on 16 vCPUs (AMD EPYC).", "r²SCAN+rVV10 single point (4 atoms, 1,200 k-points): 11 s on 4 vCPUs (AMD EPYC).", "r²SCAN+rVV10 single point, 2 runs (4 atoms, 1,200 k-points): 13 to 14 s each on 4 vCPUs (AMD EPYC).", "r²SCAN+rVV10 single point, 2 runs (48 atoms, 100 k-points): 83 to 96 s each on 16 vCPUs (AMD EPYC).", "r²SCAN+rVV10 relaxation in a fixed cell, 6 runs (48 atoms, 18 k-points): from 36 s (4 steps) to 85 s (5 steps) on 16 vCPUs, summing to 5.5 min.", "Together these used 2.3 vCPU-hours.", "Its runs, timed or not, include those on the perfect crystal, but not any shared ones behind its elements' energies and its competing phases."]}}